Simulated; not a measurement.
{"formula": "C10H10N4O3", "space_group": "C2", "property": "spin–orbit splittings at the band edges", "method": {"name": "r²SCAN with spin–orbit coupling", "program": "dft", "known_error": "In our tests on 11 semiconductors with no atom heavier than tellurium, r²SCAN's split-off energies were typically 5% under the measured ones (in Carrier and Wei, arXiv:cond-mat/0403409), while its gaps are usually too narrow, and its spin splittings have had only one test against measurement (Sakano et al., arXiv:1205.3005)."}, "notes": ["The bands, and so the gap, were made self-consistent with spin–orbit coupling, with no atom moved.", "Coordinates of k are in the reciprocal axes of the conventional cell.", "The remaining notes are on the crystal's structure and ground state.", "In a crystal of molecules, the gap in r²SCAN+rVV10 was typically 35 to 45% narrower than by G₀W₀ in our tests."], "values": {"r²SCAN_gap_without_the_coupling_eV": 2.64, "r²SCAN_gap_with_the_coupling_eV": 2.64, "valence_top_at": "zone-boundary point k = (1, 0, −0.5)", "conduction_bottom_at": "zone-boundary point k = (0.5, 0.5, −0.5)", "valence_spin_splitting_meV": 0, "valence_spin_splitting_coefficient_α_eV_Å": "under 0.05", "conduction_spin_splitting_meV": 0, "conduction_spin_splitting_coefficient_α_eV_Å": "under 0.05"}, "structure": {"cell": {"a": 13.729, "b": 6.226, "c": 11.284, "beta": 90.28}, "sites": [["C", "4c", 0.0023, 0, 0.182], ["C", "4c", 0.0645, 0.547, 0.6207], ["C", "4c", 0.0764, 0.8548, 0.2236], ["C", "4c", 0.0963, 0.6695, 0.1566], ["C", "4c", 0.1101, 0.4929, 0.7351], ["C", "4c", 0.1274, 0.889, 0.3304], ["C", "4c", 0.1467, 0.3013, 0.8989], ["C", "4c", 0.1645, 0.5222, 0.195], ["C", "4c", 0.1973, 0.7394, 0.3682], ["C", "4c", 0.2155, 0.5579, 0.3005], ["H", "4c", -0.0146, 0.5386, 0.6271], ["H", "4c", 0.0343, 0.965, 0.9013], ["H", "4c", 0.0861, 0.7083, 0.5944], ["H", "4c", 0.06, 0.1484, 0.3608], ["H", "4c", 0.0565, 0.6444, 0.0745], ["H", "4c", 0.0884, 0.4344, 0.5526], ["H", "4c", 0.1792, 0.3782, 0.1445], ["H", "4c", 0.2161, 0.1669, 0.5012], ["H", "4c", 0.251, 0.5405, 0.9473], ["H", "4c", 0.2307, 0.9422, 0.6701], ["O", "4c", 0.1111, 0.0609, 0.4008], ["O", "4c", 0.1483, 0.1604, 0.976], ["O", "4c", 0.2435, 0.786, 0.4714], ["N", "4c", 0.0197, 0.1675, 0.7558], ["N", "4c", 0.0883, 0.3077, 0.7965], ["N", "4c", 0.1761, 0.6037, 0.7908], ["N", "4c", 0.1977, 0.4863, 0.8908]], "relaxed_in": "r²SCAN+rVV10", "starting_structure": "a measured one from the Crystallography Open Database"}, "ground_state": {"method": "r²SCAN+rVV10", "program": "dft", "energy_above_hull_meV_per_atom": 257, "magnetic_order": "none"}, "notes_on_the_results": {"notes": ["Without the coupling, neither edge is a threefold level that lies clear of the other bands, so no split-off energy is given.", "Spins at the valence edge: the band's two branches lie within 1 meV of each other. Near the zone-boundary point k = (1, 0, −0.5) they have no splitting that is linear in k, or one with a coefficient under 0.05 eV Å.", "Spins at the conduction edge: the band's two branches lie within 1 meV of each other. Near the zone-boundary point k = (0.5, 0.5, −0.5) they have no splitting that is linear in k, or one with a coefficient under 0.05 eV Å.", "The remaining notes are on the crystal's structure and ground state.", "Its volume ends 7% smaller than in the measured structure from which it began. The calculation leaves out thermal and zero-point expansion."]}, "run_times": {"this_property": ["r²SCAN single point, 2 runs (54 atoms): 13 s (96 k-points) and 17 s (24 k-points) on 16 vCPUs (AMD EPYC).", "r²SCAN single point with band energies, 3 runs (54 atoms, 24 k-points): from 13 s (bands at 15 k-points) to 39 s (bands at 46 k-points) on 16 vCPUs, summing to 85 s.", "r²SCAN+SOC single point with band energies (54 atoms, 24 k-points, with a search for the band edges over many further k-points): 2.0 min on 16 vCPUs (Intel Xeon).", "Together these used 63 vCPU-minutes."]}}